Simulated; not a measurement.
{"step": "Si3H8* → SiH3SiH2SiH2* + H*", "covered_by": "N(CH3)2*, 5 in the cell, or 3.7 a nm²", "face": "C54-TiSi₂(111)", "about": "Part of a network of reactions for the thermal atomic layer deposition of TiSi2 on itself. The slab was cut from the crystal at rev-vdW-DF2's lattice (a = 4.805, b = 8.267, c = 8.541 Å), and is 6.9 Å thick, with its lowest 42% of atoms held and Si outermost. In rev-vdW-DF2 it had the lowest surface energy of 26 endings of 9 low-index faces that aren't polar, each in its smallest cell, at chemical potentials midway between those of the film's equilibria with its two neighbouring solids. In rev-vdW-DF2's tests of this slab with Cl, CO and an adatom, a finer k-mesh than the energies' moved an energy of adsorption by up to 0.01 eV (1.1%), a wider cell (where the site was the same) by 0.006 eV (0.5%), and more held layers by 0.04 eV (3.5%), where the percentages are of those energies' mean size. The film is taken to be this form of the crystal, though it may grow in another, or be amorphous.", "method": "Plane-wave PAW DFT in our DFT code. rev-vdW-DF2 made the structures and vibrations, from starts that learned potentials proposed, and r²SCAN+rVV10, optB88-vdW and RPBE are single points on those structures. optB88-vdW is close kin to rev-vdW-DF2, so their agreement shows little. RPBE has no dispersion, so it binds large fragments too weakly, to the slab and to each other. A star marks what is adsorbed. Energies are electronic, with no zero-point energy unless they say so. PET-MAD ran with D3 dispersion. The slab is Ti24Si48, with its lowest 30 atoms held, in a cell of 1.36 nm² by 25 Å, with a dipole correction. Its k-mesh is 2×2 shifted for structures and 3×3 for energies, which are extrapolated from a Gaussian smearing of 0.2 eV. Each energy had a search for lower electronic states. rev-vdW-DF2's also tested for a magnet, and the other methods have spin only where it found one. In a bond or a structure the slab's atoms are marked (s) and the layer's (l), and z is from the slab's highest atom under the layer alone. Atoms count as bonded within 1.22 times the sum of their covalent radii plus 0.1 Å, and hollows of different stacking aren't told apart. Wavenumbers are with the slab held still, so by the reduced mass the stretch of a bond to one of its atoms is too low, by up to about half where that atom is much the lighter. The layer is held still too, so the stretch of a heavy atom's bond to one of its light atoms can be several times too low. The layer's copies are spectators, and whatever the equation names is added to them. Every structure has that same count, which stay whole on the slab but are arranged anew, and its energy is taken against the layer alone, as its own search arranged it, which needn't be the lowest way. What is added can squeeze the spectators into the rest of a small cell, which can cost more than on a wide face at this coverage. Only a metal atom that is added, bare or in a complex, may bond to spectators, and not if one of its ligands is their like. Any other bond to one counts as another species, and so as another step. Whether such a layer would form, or last at a process's temperature, isn't tested here. Each reactant and product is at its lowest found, in a cell of its own with the whole layer. But Si3H8* was sought by landing the free molecule, so a lower form may lie behind a barrier. A path may pass through such a form, and the values still count from the given one.", "the_layer_alone_in_rev-vdW-DF2": {"copies_by_their_bonds": {"N to 1 Si and 1 Ti": 3, "N to 1 Si": 2}}, "search": "The learned potential PET-MAD began 18 scans and 40 guesses with the bonds half made, tried tops in 64 further arrangements of the spectators, and refined the lowest. DFT tried 2 of its lowest paths, and a lower one may exist. Moves between sites, of the spectators too, are taken to be faster than the step.", "known_errors": ["Against 15 barriers of small molecules on Ru, Rh, Ir and NiAl, derived from measurements (three are those of functionals that match molecular beams, one of them RPBE), the mean absolute error was 0.41 eV (46% of the mean size) in rev-vdW-DF2, 0.50 (55%) in r²SCAN+rVV10, 0.35 (39%) in optB88-vdW and 0.16 (18%) in RPBE. On average rev-vdW-DF2 put the 7 from the gas 0.56 eV (77%) too low, the 5 splittings on the surface 0.29 eV (31%) too low and the 3 recombinations 0.28 eV (22%) too high. In rev-vdW-DF2, 29 differences between them of over 0.2 eV (0.87 on average) were 58% off, and 86% had the right sign. So rev-vdW-DF2 missed our pass mark (0.2 eV and 25%, with differences under 50% off and 85% right in sign). RPBE met it. Trends between faces are barely tested. No measured case had a halogen, a precursor or a large ligand, or was on Mo or a silicide.", "That check is of clean faces. Among spectators only two values were checked, water's binding among O on Ru and CO's barrier to burning among O on Rh (with 0.44 of a layer, against the measured 0.5), and the mean absolute error was 0.18 eV (20% of the mean size) in rev-vdW-DF2, 0.33 (37%) in r²SCAN+rVV10, 0.18 (21%) in optB88-vdW and 0.27 (30%) in RPBE. These are too few for a pass.", "A lower arrangement may exist. A fragment that is no step's reactant has seldom had such a start.", "Of 161 random states and tops on covered faces, a search twice as long from another seed found one lower by over 0.1 eV for 29 (18%), by 1.12 eV at most, and only a higher one for 25. It found one for 1 of the 2 that had none.", "In 14 random cases with no spin in the narrower cells, VASP's r²SCAN+rVV10 gave the saddles' heights over their two ends within 0.008 eV of this program's on average (1.0% of their mean size), and 0.04 eV at worst."], "outcome": "The top is a saddle that was converged on DFT's forces, with a negative curvature along its mode. DFT relaxations from its two sides gave the structures before and after it. Those could stop at 0.05 eV/Å, so either may be a shelf and no true minimum.", "top_above_the_reactants_eV": {"covered": {"rev-vdW-DF2": 0.89, "r²SCAN+rVV10": 1.03, "optB88-vdW": 1.16, "RPBE": 1.82, "range": "0.93 eV, 76% of their mean size (0.27 eV without RPBE)"}, "clean": {"rev-vdW-DF2": 0.17, "r²SCAN+rVV10": 0.17, "optB88-vdW": 0.28, "RPBE": 0.12}}, "top_above_the_free_molecule_eV": {"covered": {"rev-vdW-DF2": 0.46, "r²SCAN+rVV10": 0.62, "optB88-vdW": 0.58, "RPBE": 2.07, "range": "1.61 eV, 173% of their mean size (0.16 eV without RPBE)", "signs": "agree"}, "clean": {"rev-vdW-DF2": -0.63, "r²SCAN+rVV10": -0.65, "optB88-vdW": -0.43, "RPBE": 0.55}}, "top_above_the_products_eV": {"covered": {"rev-vdW-DF2": 1.01, "r²SCAN+rVV10": 1.19, "optB88-vdW": 1.22, "RPBE": 1.18, "range": "0.21 eV, 18% of their mean size (0.21 eV without RPBE)"}, "clean": {"rev-vdW-DF2": 0.59, "r²SCAN+rVV10": 0.64, "optB88-vdW": 0.62, "RPBE": 0.45}}, "reaction_energy_eV": {"covered": {"rev-vdW-DF2": -0.12, "r²SCAN+rVV10": -0.17, "optB88-vdW": -0.06, "RPBE": 0.64, "range": "0.81 eV, 327% of their mean size (0.11 eV without RPBE)", "signs": "differ, but only by RPBE's"}, "clean": {"rev-vdW-DF2": -0.41, "r²SCAN+rVV10": -0.47, "optB88-vdW": -0.34, "RPBE": -0.32}}, "rise_of_the_top_from_the_clean_face_eV": {"rev-vdW-DF2": 1.1, "r²SCAN+rVV10": 1.27, "optB88-vdW": 1.01, "RPBE": 1.52, "range": "0.51 eV, 42% of their mean size (0.26 eV without RPBE)", "signs": "agree"}, "rates": {"about": "By transition-state theory, at kT/h over the highest in free energy of the top and the two sides, with no tunnelling, diffusion or count of equivalent paths. Where two fragments meet, a constant is per site, and is to be multiplied by both coverages. The adsorbate's atoms vibrate harmonically on a rigid slab, with imaginary modes and those under 50 cm⁻¹ raised to that, which understates the entropy of what is loosely bound. They leave out the layer's own vibrations and the entropy of its arrangements.", "°C": [200, 300, 400], "forward": {"rev-vdW-DF2_zero_point_change_to_the_top_eV": -0.12, "rev-vdW-DF2_prefactor_over_the_top_at_300_°C_per_s": "3.1e+10", "log10_rate_constant_per_s": {"rev-vdW-DF2": [2.4, 3.8, 4.8], "r²SCAN+rVV10": [0.9, 2.6, 3.7], "optB88-vdW": [-0.5, 1.4, 2.7], "RPBE": [-7.6, -4.4, -2.2], "range": [10.0, 8.2, 7.0], "range_without_RPBE": [2.9, 2.4, 2.1]}}, "backward": {"rev-vdW-DF2_zero_point_change_to_the_top_eV": -0.12, "rev-vdW-DF2_prefactor_over_the_top_at_300_°C_per_s": "1.1e+12", "log10_rate_constant_per_s": {"rev-vdW-DF2": [2.5, 4.2, 5.4], "r²SCAN+rVV10": [0.6, 2.6, 4.0], "optB88-vdW": [0.3, 2.3, 3.8], "RPBE": [0.7, 2.7, 4.1], "range": [2.2, 1.9, 1.6], "range_without_RPBE": [2.2, 1.9, 1.6]}}, "from_the_gas": {"about": "Of an ideal gas that is trapped at every collision, and then either leaves or takes this step, on 15 sites a nm². It assumes a free way to where the path begins, which may be a ready hole in the layer, so the real chance may be orders of magnitude lower.", "collisions_per_site_and_s_at_10_Pa": [8400.0, 7600.0, 7000.0], "log10_chance_per_collision_if_the_way_in_is_free": {"rev-vdW-DF2": [-10.2, -9.4, -8.8], "r²SCAN+rVV10": [-11.8, -10.7, -9.9], "optB88-vdW": [-11.4, -10.4, -9.6], "RPBE": [-27.3, -23.5, -20.8], "range": [17.1, 14.1, 12.0], "range_without_RPBE": [1.6, 1.3, 1.1]}}}, "in_rev-vdW-DF2": {"apart": {"Si3H8*": "it lies clear of the slab", "H*": "H to 1 Si and 1 Ti", "SiH3SiH2SiH2*": "Si to 1 Si and 1 Ti"}, "along_the_path": {"before": {"eV_against_the_top_on_the_structures_mesh": -0.14, "parting_Si1–H4_Å": 1.61, "bonded": "Si to 2 Si and 2 Ti; H to 1 Ti (×3); Si to 1 Si and 1 Ti"}, "top": {"eV_against_the_top_on_the_structures_mesh": 0.0, "parting_Si1–H4_Å": 1.94, "bonded": "Si to 2 Si and 2 Ti; H to 1 Ti (×3); Si to 1 Si and 1 Ti"}, "after": {"eV_against_the_top_on_the_structures_mesh": -0.14, "parting_Si1–H4_Å": 2.4, "bonded": "Si to 1 Si and 2 Ti; H to 1 Ti (×2); H to 1 Si and 2 Ti; Si to 1 Ti"}}, "at_the_top": {"bonds_to_the_slab_Å": {"Si1–Ti(s)": [2.62, 2.67], "Si1–Si(s)": [2.69, 2.82], "H3–Ti(s)": [1.93], "H4–Ti(s)": [1.9], "Si5–Si(s)": [2.87], "Si5–Ti(s)": [2.93], "H7–Ti(s)": [1.94]}, "own_bonds_Å": {"Si1–H2": 1.51, "Si1–H3": 1.64, "Si1–Si5": 2.4, "Si5–H6": 1.51, "Si5–H7": 1.58, "Si5–Si8": 2.37, "Si8–H9": 1.5, "Si8–H10": 1.5, "Si8–H11": 1.5}, "bader_charge_e": -0.98, "bader_charges_e": {"Si1": 1.02, "Si5": 1.08, "Si8": 1.84}, "work_function_eV": {"the_layer_alone": 3.29, "with_it": 3.74}, "wavenumbers_cm-1": "639i 78 93 102 136 152 163 207 260 343 400 410 446 455 512 577 632 652 693 716 840 901 923 1116 1139 1196 1344 1639 2029 2084 2101 2136 2156", "to_the_nearest_spectators_Å": ["H6–H(l) 2.22", "H10–H(l) 2.30", "Si8–H(l) 2.80"], "structure_Å": "Si1 0.00 0.00 0.46; H2 -0.62 -0.84 1.55; H3 1.60 -0.23 0.71; H4 -1.77 0.00 -0.34; Si5 -0.27 2.18 1.42; H6 0.97 2.66 2.13; H7 -0.71 3.54 0.75; Si8 -1.80 1.87 3.21; H9 -1.18 2.32 4.51; H10 -3.11 2.57 3.06; H11 -2.10 0.41 3.37; Ti(s) -0.93 0.27 -2.02; Ti(s) 2.00 -0.55 -1.15; Si(s) 1.08 1.91 -1.09; Si(s) 0.66 -2.70 -0.03; Ti(s) -0.96 3.37 -1.16; H(l) 3.12 2.88 2.63; H(l) -4.08 4.22 1.78; H(l) -0.92 4.52 3.15"}}, "notes": ["Si3H8* is bound differently on the clean face (Si to 1 Si and 1 Ti; H to 1 Si and 1 Ti; H to 1 Ti), so the two faces' values are of unlike states.", "In RPBE the reactant lies above the free molecule at this structure, so barriers and rates from that state mean little there."], "doubts": ["The barrier to getting through the layer from the gas has no estimate here, and may be what limits this step.", "Some of these results are doubtful; see the notes after them."], "notes_on_the_results": {"doubts": ["In rev-vdW-DF2 1 of 5 starts of Si3H8* didn't stay as they were. The lowest of those became SiH3SiH2SiH2* + H*, 0.80 eV above the given state, which may be short-lived.", "On PET-MAD 9 of 56 starts of Si3H8* broke up, so it may split where it reaches the slab, as most of those starts put it in a ready hole in the layer. Its state is only the lowest that stayed whole.", "In rev-vdW-DF2 2 of 5 starts of Si3H8* on the clean face didn't stay as they were. The lowest of those became SiH3SiHSiH3* + H*, 0.03 eV above the given state, which may be short-lived.", "On PET-MAD 20 of 112 starts of Si3H8* on the clean face broke up, so it may split as it lands. Its state is only the lowest that stayed whole.", "In rev-vdW-DF2 1 of 5 starts of SiH3SiH2SiH2* didn't stay as they were. The lowest of those became SiH3SiHSiH* + 2 H*, 0.15 eV below the given state, which may be short-lived.", "The top, with the layer, moves an atom of the slab by about 0.79 Å, so it doesn't simply lie on the face as that was cut."]}, "run_times": ["a search for a fragment's layers with the learned potential PET-MAD (180 atoms): 5,243 s on 16 vCPUs (AMD EPYC).", "anneals by molecular dynamics, and relaxations with a learned potential, and not DFT (117 atoms): 127 s on one shared H100.", "relaxations with a learned potential, and not DFT (117 atoms): 2 s on one shared H100.", "rev-vdW-DF2 relaxation of a slab in our DFT code, 5 runs (117 atoms): 136 to 876 s each on 16 vCPUs (AMD EPYC, Intel Xeon).", "rev-vdW-DF2 single point on a slab in our DFT code, with a search for lower electronic states, 3 runs (117 to 128 atoms): 78 to 264 s each on 16 vCPUs (AMD EPYC, Intel Xeon).", "a search for a fragment's poses with the learned potential PET-MAD (83 atoms): 1,193 s on 16 vCPUs (AMD EPYC).", "a search for a step's saddles with the learned potential PET-MAD, 2 runs (83 to 128 atoms): 740 to 2,188 s each on 16 vCPUs (AMD EPYC).", "a search for a fragment's poses among spectators with the learned potential PET-MAD (128 atoms): 1,227 s on 16 vCPUs (AMD EPYC).", "rev-vdW-DF2 search for a saddle and its ends in our DFT code, with the learned potential PET-MAD choosing the steps (128 atoms): 575 s on 16 vCPUs (Intel Xeon).", "r²SCAN+rVV10 single point on a slab in our DFT code, with a search for lower electronic states, 2 runs (117 to 128 atoms): 179 to 443 s each on 16 vCPUs (AMD EPYC, Intel Xeon).", "optB88-vdW single point on a slab in our DFT code, with a search for lower electronic states, 2 runs (117 to 128 atoms): 63 to 197 s each on 16 vCPUs (AMD EPYC, Intel Xeon).", "RPBE single point on a slab in our DFT code, with a search for lower electronic states, 2 runs (117 to 128 atoms): 45 to 81 s each on 16 vCPUs (AMD EPYC, Intel Xeon).", "rev-vdW-DF2 force constants of an adsorbate by finite differences in our DFT code, 2 runs (128 atoms): 317 to 1,619 s each on 16 vCPUs (AMD EPYC, Intel Xeon)."]}